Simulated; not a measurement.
{"formula": "Nb4CoP", "space_group": "P4/mcc", "property": "shifts of the vibrations at Γ with pressure", "method": {"name": "harmonic modes at Γ, from force constants by perturbation theory in r²SCAN, in cells with 2% less and more volume, with the shape and atoms relaxed", "program": "The DFT code, with our own scripts for the modes and their slopes", "known_error": "In our only test on a metal, Sb, the slope was nearly twice the measured one, while in 14 insulators without moments, half of 62 measured slopes, all under 10 cm⁻¹ per GPa, were met within 0.4."}, "notes": ["A Grüneisen parameter is −d ln ν/d ln V, and a slope is that times the frequency over the bulk modulus, both at zero pressure and 0 K.", "In our tests, two codes' Grüneisen parameters differed by up to 0.15 for lines above 170 cm⁻¹, and mostly by up to 0.4 for those from 90 to 150, and none under 90 was compared. For a line near 90 cm⁻¹ that pressure softens fast, they were −5.9 and −4.4.", "In our tests on 20 non-magnetic metals in r²SCAN, 1.5 times the k-points along each axis changed the highest line's Grüneisen parameter by 3% or less in 18, and by 10 and 14% in the other two.", "The k-points can move a metal's low modes far: in our tests a denser mesh raised one by half in one metal, and made a large imaginary one real in another.", "The remaining notes are on the crystal's structure and ground state.", "r²SCAN puts the magnetic metals Cr, Fe and Co too low in energy beside many of their compounds, so one that has been made can seem unstable, most of all where that element is among its competing phases."], "caution": "Some of these results are doubtful; see the notes after them.", "structure": {"cell": {"a": 6.122, "c": 4.998}, "sites": [["Nb", "8m", 0.1576, 0.3339, 0], ["Co", "2a", 0, 0, 0.25], ["P", "2c", 0.5, 0.5, 0.25]], "relaxed_in": "r²SCAN", "starting_structure": "a measured one from the Crystallography Open Database"}, "values": {"highest_mode_slope_cm-1_per_GPa": 3.6, "highest_mode_gruneisen_parameter": 2.1, "least_gruneisen_parameter_of_modes_from_50_cm-1": 0.9, "modes": [{"frequency_cm-1": 117, "symmetry": "Eg", "allowed_in": "Raman", "gruneisen_parameter": 1.7, "slope_cm-1_per_GPa": 1.0, "kinetic_energy_and_motion": "Nb 98%"}, {"frequency_cm-1": 130, "symmetry": "A2g", "allowed_in": "neither Raman nor infrared", "gruneisen_parameter": 1.8, "slope_cm-1_per_GPa": 1.1, "kinetic_energy_and_motion": "Nb 91%"}, {"frequency_cm-1": 137, "symmetry": "Eu", "allowed_in": "infrared", "gruneisen_parameter": 1.9, "slope_cm-1_per_GPa": 1.2, "kinetic_energy_and_motion": "Nb 95%"}, {"frequency_cm-1": 158, "symmetry": "Eu", "allowed_in": "infrared", "gruneisen_parameter": 2.0, "slope_cm-1_per_GPa": 1.6, "kinetic_energy_and_motion": "Nb 96%"}, {"frequency_cm-1": 163, "symmetry": "B2g", "allowed_in": "Raman", "gruneisen_parameter": 2.0, "slope_cm-1_per_GPa": 1.6, "kinetic_energy_and_motion": "Nb 100%"}, {"frequency_cm-1": 163, "symmetry": "A2g", "allowed_in": "neither Raman nor infrared", "gruneisen_parameter": 1.0, "slope_cm-1_per_GPa": 0.8, "kinetic_energy_and_motion": "Nb 98%"}, {"frequency_cm-1": 163, "symmetry": "B1u", "allowed_in": "neither Raman nor infrared", "gruneisen_parameter": 2.3, "slope_cm-1_per_GPa": 1.8, "kinetic_energy_and_motion": "Nb 100%"}, {"frequency_cm-1": 169, "symmetry": "Eu", "allowed_in": "infrared", "gruneisen_parameter": 0.9, "slope_cm-1_per_GPa": 0.7, "kinetic_energy_and_motion": "Nb 85%"}, {"frequency_cm-1": 170, "symmetry": "Eg", "allowed_in": "Raman", "gruneisen_parameter": 1.16, "slope_cm-1_per_GPa": 1.0, "kinetic_energy_and_motion": "Nb 81%"}, {"frequency_cm-1": 173, "symmetry": "B2u", "allowed_in": "neither Raman nor infrared", "gruneisen_parameter": 1.66, "slope_cm-1_per_GPa": 1.4, "kinetic_energy_and_motion": "Nb 100%"}, {"frequency_cm-1": 176, "symmetry": "B1g", "allowed_in": "Raman", "gruneisen_parameter": 2.04, "slope_cm-1_per_GPa": 1.8, "kinetic_energy_and_motion": "Nb 100%"}, {"frequency_cm-1": 182, "symmetry": "A2u", "allowed_in": "infrared", "gruneisen_parameter": 1.2, "slope_cm-1_per_GPa": 1.1, "kinetic_energy_and_motion": "Co 87%"}, {"frequency_cm-1": 200, "symmetry": "A1g", "allowed_in": "Raman", "gruneisen_parameter": 1.77, "slope_cm-1_per_GPa": 1.7, "kinetic_energy_and_motion": "Nb 100%"}, {"frequency_cm-1": 211, "symmetry": "A1u", "allowed_in": "neither Raman nor infrared", "gruneisen_parameter": 2.28, "slope_cm-1_per_GPa": 2.4, "kinetic_energy_and_motion": "Nb 100%"}, {"frequency_cm-1": 219, "symmetry": "B1g", "allowed_in": "Raman", "gruneisen_parameter": 1.57, "slope_cm-1_per_GPa": 1.7, "kinetic_energy_and_motion": "Nb 100%"}, {"frequency_cm-1": 219, "symmetry": "Eg", "allowed_in": "Raman", "gruneisen_parameter": 1.71, "slope_cm-1_per_GPa": 1.8, "kinetic_energy_and_motion": "Co 86%"}, {"frequency_cm-1": 226, "symmetry": "B2g", "allowed_in": "Raman", "gruneisen_parameter": 1.51, "slope_cm-1_per_GPa": 1.7, "kinetic_energy_and_motion": "Nb 100%"}, {"frequency_cm-1": 230, "symmetry": "A1g", "allowed_in": "Raman", "gruneisen_parameter": 1.19, "slope_cm-1_per_GPa": 1.3, "kinetic_energy_and_motion": "Nb 100%"}, {"frequency_cm-1": 242, "symmetry": "Eu", "allowed_in": "infrared", "gruneisen_parameter": 1.81, "slope_cm-1_per_GPa": 2.1, "kinetic_energy_and_motion": "Co 71%, Nb 28%"}, {"frequency_cm-1": 243, "symmetry": "A2u", "allowed_in": "infrared", "gruneisen_parameter": 2.07, "slope_cm-1_per_GPa": 2.5, "kinetic_energy_and_motion": "P 93%; stretches Nb–P"}, {"frequency_cm-1": 313, "symmetry": "A2g", "allowed_in": "neither Raman nor infrared", "gruneisen_parameter": 1.61, "slope_cm-1_per_GPa": 2.5, "kinetic_energy_and_motion": "Co 75%, P 18%"}, {"frequency_cm-1": 338, "symmetry": "Eg", "allowed_in": "Raman", "gruneisen_parameter": 1.96, "slope_cm-1_per_GPa": 3.2, "kinetic_energy_and_motion": "P 92%; stretches Nb–P"}, {"frequency_cm-1": 338, "symmetry": "A2g", "allowed_in": "neither Raman nor infrared", "gruneisen_parameter": 1.82, "slope_cm-1_per_GPa": 3.0, "kinetic_energy_and_motion": "P 74%, Co 23%; stretches Nb–P"}, {"frequency_cm-1": 350, "symmetry": "Eu", "allowed_in": "infrared", "gruneisen_parameter": 2.1, "slope_cm-1_per_GPa": 3.6, "kinetic_energy_and_motion": "P 84%, Nb 15%; stretches Nb–P"}], "bulk_modulus_GPa": 204, "percent_change_of_axes_for_1_percent_of_volume": {"a": 0.34, "c": 0.33}}, "ground_state": {"method": "r²SCAN", "program": "dft", "energy_above_hull_meV_per_atom": 74, "magnetic_order": "none"}, "notes_on_the_results": {"notes": ["If it's really a metal, free electrons largely hide the infrared lines.", "A separate calculation of its harmonic spectrum, by frozen waves, found no imaginary mode at its own wavevectors."]}, "run_times": {"this_property": ["r²SCAN relaxation in a fixed cell, 5 runs (12 atoms, 448 k-points): from 9 s (1 step) to 18 s (4 steps) on 16 vCPUs (AMD EPYC), summing to 71 s.", "r²SCAN DFPT Γ-point phonons with their ground state, 3 runs (12 atoms, 448 k-points): 12 to 14 min each on 16 vCPUs (AMD EPYC), summing to 39 min.", "Together these used 11 vCPU-hours."]}}